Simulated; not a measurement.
{"material": "amorphous Hf₃₁Al₃₀Ti₂₁Y₁₈ oxide", "nominal_atomic_percent": {"Al": 10.87, "Hf": 11.23, "O": 63.77, "Ti": 7.61, "Y": 6.52}, "how_its_cells_were_made": "The learned potential PET-MAD-S 1.6 cooled 6 melts of about 100 atoms (starting temperature 4000 to 4500 K) at 89 to 98 K/ps, with its pressure corrected to DFT's, to 45% of their starting temperature, and then to 300 K in a few ps. VASP, in r²SCAN+rVV10 without spin, then relaxed each glass's atoms and volume at 0 K. Springs kept the hot anions from pairing. So fast a quench leaves more disorder than a real glass has, and the composition may really crystallise or unmix.", "cells": 6, "density": {"method": "The volume that VASP's r²SCAN+rVV10 gave after the learned potential's quench.", "known_error": "It was 4% from the measured density (root mean square) in 45 oxide glasses and dense films.", "g_per_cm3": 5.97}, "thermal_conductivity": {"method": "Calculated by the harmonic theory of Allen and Feldman, in r²SCAN+rVV10 without spin, by our plane-wave PAW DFT code. That relaxed each cell's atoms again at its volume, to 0.003 eV/Å, and found its force constants by perturbation theory, at 500 eV and Γ. They were interpolated to 4×4×4 wavevectors, with the long-ranged forces of the Born charges. A mode's diffusivity sums its couplings to the others by the heat flux, and we gave that sum's delta function a Gaussian's standard deviation of 1.2 to 1.3 meV, which is four spacings of the lower half of the modes. The modes have Bose–Einstein statistics, and the structure is frozen at every temperature. Anharmonicity, the long free paths of sound waves, any electrons' heat and a film's interfaces are left out.", "known_error": "It usually reads low, and it failed its check on films. For about 55 bulk oxide glasses at room temperature, it gave a median 0.8 of the measured value, and 0.65 to 1.1 for eight in ten. About a quarter of those were measured as diffusivities, which we multiplied by our own heat capacities. For 19 oxide and nitride films the median was 0.8 too, but that range was 0.5 to 1.6, and it predicted the changes between one laboratory's films no better than assuming none. In–Zn and In–Ga–Zn oxides read 0.45 to 0.75, and no oxide of Hf or Zr could be checked. Other temperatures are nearly unchecked, and the cold values can be much lower still, as Si₃N₄'s was at 100 K.", "numerical_tests": "In tests on three to fourteen oxide cells each, other k-points, a higher cutoff or HSE06 moved the value at 300 K by under 2%. Twice the atoms moved Al₂O₃'s by 2%, and SiO₂'s by −1 ± 8%. VASP's force constants, with our own sum, agreed within 3% in two cells.", "at_300_k_w_per_m_k": 0.927, "its_standard_error_over_the_cells": 0.01, "by_cell_at_300_k_w_per_m_k": {"1": 0.899, "2": 0.946, "3": 0.936, "4": 0.951, "5": 0.95, "6": 0.878}, "thermal_diffusivity_at_300_k_mm2_per_s": 0.365, "by_temperature_w_per_m_k": {"100 K": 0.403, "150 K": 0.593, "200 K": 0.739, "250 K": 0.848, "300 K": 0.927, "400 K": 1.03, "500 K": 1.08, "600 K": 1.12}}, "minimum_thermal_conductivity": {"method": "Cahill and Pohl's formula, for comparison, with the speeds of sound from Voigt's averages of VASP's r²SCAN+rVV10 elastic constants. For those a learned potential proposed how the ions follow a strain.", "known_error": "For about 75 oxides and nitrides, the value at 300 K was a median 1.0 times the measured one, and 0.7 to 1.6 for eight in ten. Such cells' Young's moduli average about a fifth under the measured ones, so the speeds are probably a tenth low.", "longitudinal_and_transverse_speeds_km_per_s": [5.62, 3.01], "at_300_k_w_per_m_k": 1.1, "at_high_temperature_w_per_m_k": 1.2}, "thermodynamics": {"method": "Our harmonic sums over the same r²SCAN+rVV10 modes of our DFT code, at constant volume.", "known_error": "They weren't checked against measurements. They leave out anharmonicity, expansion, the glass transition and the configurational entropy.", "heat_capacity_j_per_g_k": {"100 K": 0.158, "150 K": 0.25, "200 K": 0.325, "250 K": 0.382, "300 K": 0.425, "400 K": 0.481, "500 K": 0.513, "600 K": 0.533}, "vibrational_entropy_at_300_k_j_per_k_and_mole_of_atoms": 17.8, "zero_point_energy_mev_per_atom": 74.4}, "vibrations": {"method": "Our sums over the same harmonic r²SCAN+rVV10 modes and Allen–Feldman diffusivities of our DFT code, with the cells pooled. A participation ratio is 1 where all atoms share a mode's energy equally.", "known_error": "They weren't checked against measurements. In four cells of various glasses, VASP's wavenumbers agreed within about 5 cm⁻¹ (root mean square). So small a cell describes the lowest band poorly, and overstates a localised mode's participation ratio.", "columns": ["per cent of the modes", "their mean diffusivity in mm²/s", "per cent of the conductivity at 300 K", "their mean participation ratio at Γ", "per cent of the infrared intensity at Γ, by the Born charges of every cell"], "by_wavenumber_per_cm": {"0 to 50": [1.1, 1.06, 4.4, 0.13, 0.2], "50 to 100": [5.8, 0.514, 11.0, 0.19, 0.6], "100 to 150": [8.0, 0.401, 11.7, 0.23, 1.4], "150 to 200": [7.9, 0.378, 10.6, 0.34, 3.2], "200 to 250": [7.9, 0.363, 9.8, 0.41, 5.9], "250 to 300": [7.9, 0.351, 9.1, 0.43, 7.9], "300 to 350": [7.5, 0.349, 8.1, 0.44, 8.9], "350 to 400": [7.3, 0.34, 7.2, 0.41, 9.4], "400 to 450": [7.3, 0.329, 6.5, 0.38, 11.0], "450 to 500": [7.1, 0.321, 5.7, 0.37, 8.5], "500 to 550": [6.3, 0.302, 4.4, 0.34, 9.8], "550 to 600": [5.3, 0.305, 3.3, 0.32, 8.1], "600 to 650": [4.5, 0.292, 2.5, 0.32, 7.3], "650 to 700": [4.1, 0.275, 1.9, 0.28, 4.7], "700 to 750": [3.4, 0.3, 1.5, 0.25, 4.0], "750 to 800": [3.3, 0.236, 1.1, 0.21, 3.0], "800 to 850": [2.9, 0.209, 0.7, 0.15, 3.2], "850 to 900": [1.8, 0.229, 0.4, 0.09, 2.1], "900 to 950": [0.7, 0.093, 0.1, 0.04, 0.8], "950 to 1000": [0.1, 0.068, 0.0, 0.02, 0.1]}}, "dielectric_response": {"method": "Perturbation theory in r²SCAN+rVV10 by our DFT code, on a shifted 2×2×2 mesh, with the ions' part from the harmonic modes at Γ. One soft mode can dominate that part in a cell, so these are medians over every cell.", "known_error": "These weren't themselves checked against measurements. In 356 oxide cells both constants were a median 2% above those of a method in VASP, whose static constant erred by about 25% against measured oxides. That one was 1.6 to 1.8 times too high for five of nine films with much La or Zr, and only 0.4 to 0.6 of the four highest measured constants, those of Nb₂O₅, SrTa₂O₆, LaLuO₃ and a bismuth borate.", "electronic_dielectric_constant": 4.1, "static_dielectric_constant": 18.5, "mean_born_charges_e": {"Al": 3.01, "Hf": 4.89, "O": -2.32, "Ti": 4.53, "Y": 3.88}}, "run_times": ["r²SCAN+rVV10 relaxation, perturbation theory with a field and Allen–Feldman sums in our DFT code, 6 runs (97 to 102 atoms): 364 to 722 s each on 16 vCPUs (AMD EPYC)."]}